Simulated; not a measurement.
{"formula": "K5Pu3O12", "space_group": "P-62m", "property": "relaxed structure and formation energy", "method": {"name": "r²SCAN+U (U = 1 eV on Pu)", "program": "dft", "known_error": "On 18 oxides and halides of Np and Pu in our tests, each left out of the fit of its elements' energies, it missed measured formation enthalpies by 0.04 eV per atom on average, but, partly against estimated enthalpies, it put some halides 0.05 to 0.27 too low."}, "notes": ["A learned potential took the relaxation's first steps, and DFT finished it. No distortion of lower symmetry was looked for, except any that an order of spins or orbitals brings, so the crystal may be unstable against one.", "The values with spin–orbit coupling rest on a further run, with no atom moved and the spins started along c. All the others leave it out.", "The hull is built from a list of measured and predicted phases of these elements, in the same method. Most of those were relaxed by a learned potential and then loosely by DFT, which in a few left the potential's cell as it was.", "The energies of the metals with a U, and of O₂, F₂ and Cl₂, each have a shift that is fitted to measured formation enthalpies.", "The density takes Pu's mass number as 244.", "The states at the Fermi level are averaged over about 0.1 eV.", "A label such as K1 counts that element's sites, in the structure's order.", "The formation energy is relative to bcc K, Pu's fitted energy and O₂'s fitted energy.", "Our list of phases has no other structure of this formula, so none was compared.", "The moments on plutonium are the spins alone, without the orbital moment, which opposes the spin and is usually as large or larger. The real moments on plutonium, and their order, may be quite different, or they may vanish.", "Plutonium has no stable isotope, so this crystal is radioactive.", "The formation energy isn't corrected for spin–orbit coupling.", "r²SCAN+U can choose the wrong magnetic order, or give one to a crystal that really has none."], "caution": "Some of these results are doubtful; see the notes after them.", "structure": {"cell": {"a": 10.671, "c": 3.466}, "sites": [["K", "2c", "1/3", "2/3", 0], ["K", "3f", 0.2822, 0, 0], ["Pu", "3g", 0.6591, 0, 0.5], ["O", "3f", 0.5356, 0, 0], ["O", "3f", 0.7815, 0, 0], ["O", "6k", 0.2006, 0.7637, 0.5]], "relaxed_in": "r²SCAN+U (U = 1 eV on Pu)", "before_relaxation": {"source": "a calculated one from the Alexandria database", "space_group": "P-62m", "cell": {"a": 10.85, "c": 3.473}, "sites": [["K", "2c", "1/3", "2/3", 0], ["K", "3f", 0.2855, 0, 0], ["Pu", "3g", 0.662, 0, 0.5], ["O", "3f", 0.5415, 0, 0], ["O", "3f", 0.7817, 0, 0], ["O", "6k", 0.2006, 0.7661, 0.5]]}}, "values": {"formation_energy_eV_per_atom": -2.423, "energy_above_hull_meV_per_atom": 15, "band_gap_eV": 0.0, "states_at_fermi_level_per_eV_per_atom": 0.04, "unenhanced_sommerfeld_coefficient_mJ_per_K2_per_mol_of_atoms": 0.11, "density_g_per_cm3": 5.44, "volume_Å3_per_atom": 17.09, "magnetic_order": "ferromagnetic", "kind_of_order_is_decided_in_this_method": false, "net_moment_μB_per_formula_unit": 5.0, "band_gap_with_spin_orbit_eV": 0.0, "states_at_fermi_level_with_spin_orbit_per_eV_per_atom": 0.05, "dimensions_of_bonding": 3, "is_polar": false, "nearest_neighbours_Å": {"Pu–O": 1.85, "K–O": 2.7}, "neighbours": {"K1": "9 O (6 at 2.75 and 3 at 3.10 Å)", "K2": "7 O (1 at 2.70, 2 at 2.74 and 4 at 2.81 Å)", "Pu": "6 O (2 at 1.85, 2 at 2.17 and 2 at 2.18 Å, the nearest two 177° apart) [PuO₆ octahedron, uneven bonds, angles 74 to 106°]", "O1": "2 Pu at 2.18 Å (106° apart) and 3 K (1 at 2.70 and 2 at 3.10 Å)", "O2": "2 Pu at 2.17 Å (106° apart) and 2 K at 2.74 Å", "O3": "1 Pu at 1.85 Å and 4 K (2 at 2.75 and 2 at 2.81 Å)"}, "shortest_distances_of_other_pairs_Å": {"K–K": 3.47, "Pu–Pu": 3.47, "K–Pu": 3.79}, "lowest_mixture_of_other_formulas": [{"formula": "K2PuO4", "space_group": "I4/mmm", "share_of_atoms": 0.583, "formation_energy_eV_per_atom": -2.456, "structure_is_from": "the Materials Project"}, {"formula": "K2Pu2O7", "space_group": "P-1", "share_of_atoms": 0.367, "formation_energy_eV_per_atom": -2.598, "structure_is_by_analogy": true}, {"formula": "KO2", "space_group": "Immm", "share_of_atoms": 0.05, "formation_energy_eV_per_atom": -1.043, "structure_is_by_analogy": true}], "energy_above_that_mixture_meV_per_atom": 15}, "notes_on_the_results": {"notes": ["Through its 6 O, Pu shares edges with 2 Pu. That count leaves out K.", "The relaxed crystal is itself among the listed phases, one from Alexandria.", "The magnetic order is undecided, since the lowest states are too close to rank with confidence.", "Occupations of the f shells' natural orbitals, out of 1 for each spin, with U = 1 eV on Pu: Pu, majority 0.99, 0.85, 0.62, 0.38, 0.31, 0.19, 0.14 and minority 0.49, 0.26, 0.24, 0.16, 0.11, 0.10, 0.01. These 5f orbitals are found without spin–orbit coupling, which would mix them, so the real states are combinations of them.", "The electrons with a U may settle in several states, and this is the lowest that a search found in this cell.", "Its electrons could fill whole bands, but these overlap the next by at least 1.57 eV.", "The crystal comes out as a metal with its U, which suits insulators: a U favours moments, and an order of charges or orbitals that would open a gap can be missed."]}, "run_times": {"relaxation_and_ground_state": ["The learned potential PET-OMat, first guess at the structure, which DFT may not use (20 atoms): 10 s on 4 vCPUs (AMD EPYC).", "r²SCAN+U single point, 13 runs (20 atoms): from 47 s (24 k-points, spin-polarised, light settings) to 12 min (63 k-points, spin-polarised) on 4 vCPUs (Intel Xeon), summing to 45 min.", "r²SCAN+U single point, 14 runs (spin-polarised): from 46 s (20 atoms, 90 k-points, light settings) to 5.3 min (40 atoms, 80 k-points, light settings) on 16 vCPUs (Intel Xeon), summing to 34 min.", "r²SCAN+U single point (40 atoms, 252 k-points, spin-polarised): 8.9 min on 32 vCPUs (Intel Xeon).", "r²SCAN+U search for the lowest filling of the orbitals, 2 runs (20 atoms, 20 k-points, spin-polarised, light settings): 67 s to 16 min each on 4 vCPUs (Intel Xeon).", "r²SCAN+U relaxation, 2 runs (spin-polarised): 5.3 min (20 atoms, 176 k-points, 6 steps) and 15 min (40 atoms, 96 k-points, 7 steps) on 16 vCPUs (Intel Xeon).", "r²SCAN+U single point with band energies, 2 runs (20 atoms, 504 k-points, spin-polarised): 1.7 min (bands at 6 k-points) and 3.8 min (bands at 82 k-points) on 16 vCPUs (Intel Xeon).", "r²SCAN+U single point with density of states (20 atoms, 81 k-points, 648-point k-mesh for the density of states, spin-polarised): 67 s on 16 vCPUs (Intel Xeon).", "r²SCAN+U+SOC single point with density of states (20 atoms, 81 k-points, 648-point k-mesh for the density of states): 10 min on 16 vCPUs (Intel Xeon).", "Together these used 28 vCPU-hours."]}}